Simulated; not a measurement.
{"subject": "Segregation of P in place of Si to the Σ9 (221)[1-10] symmetric tilt boundary of CoSi2 (fluorite)", "series": ["Guests in place of Si at the Σ9 (221)[1-10] symmetric tilt boundary of CoSi2 (fluorite), in which the guest changes", "P in place of Si at the grain boundaries of CoSi2 (fluorite), in which the boundary changes"], "method": "Plane-wave PAW r²SCAN, at a cutoff of 510 eV, with no spin–orbit coupling, zero-point energy or entropy. The periodic cell has 252 sites and one guest for every 1.27 nm² of the boundary, 11.3 Å from its images. Its size is fixed, and its second boundary, whose atoms are held, is 12.5 Å away. The learned potential PET-MAD proposed forms at the boundary from 55 starts. r²SCAN relaxed 7 of those forms, mostly the likeliest to be lowest. The perfect crystal, in a cell of 96 sites, was searched likewise. Throughout, the perfect crystal included, the guest replaces one Si atom. It may prefer another sort of site, which isn't compared here. A guest beside a vacancy wasn't tried, and a large one may lie lower there. Relaxations ran to 0.015 eV/Å, looser than the program's default, on 4 k-points with a Gaussian smearing of 0.25 eV. Each energy is a single point on 20 k-points, at a smearing of 0.15 eV, with a search for lower electronic states, extrapolated to no smearing. In those the program solves a few k-points and interpolates to the rest, which isn't its default, and the search's trials take a coarser mesh. The other cells' meshes are about as dense. The other methods are such single points on r²SCAN's lowest structures, scaled to their own volume of CoSi2: PBEsol (390 eV, lengths × 0.9993) and RPBE (390 eV, lengths × 1.0144). Neighbours are an element's atoms up to 1.25 times as far as its nearest. A segregation energy is a form's energy less that of the guest's lowest form in the perfect crystal, so a negative one means that the boundary binds it. Whether the guest would dissolve or precipitate isn't tested.", "known_errors": "In our tests on 6 cases in conducting compounds, twice the area moved the lowest segregation energy by 0.03 eV on average (3% of the mean size, and at most 0.05 eV), and the change in the work of separation by 0.02 eV on average (2% of the mean size, and at most 0.03 eV). Harder searches on other potentials found a form over 0.05 eV lower, in the bulk or at the boundary, in 1 of 20 random cases, and on the faces in 1 of 20. The wider cells were of NiAl, RuAl and TiN, the searches were in those, ZrN and TaN, and neither had a silicide or an antisite. ", "lab_check": "Too few measurements could be compared to pass or fail our segregation energies in conducting compounds. Against the only one, a loosely measured free energy in NiAl, r²SCAN bound the guest too strongly, by 438% of the measured size.", "clean_boundary": {"method": "r²SCAN", "crystal": "fluorite", "sigma": 9, "disorientation_deg": 38.94, "energy_J_m2": 0.974, "excess_volume_A": 0.09, "work_of_separation_J_m2": 2.75, "roomiest_hole_radius_A": 2.41, "roomiest_hole_radius_in_the_bulk_A": 2.3, "repeat_in_coincidence_cells": 1, "found_by": "A search of 718 trials on interatomic potentials, ranked by the learned PET-MAD, varied the grains' slide, the boundary's number of atoms and its repeat, at the crystal's composition. r²SCAN relaxed the lowest candidates, and this is the lowest of those that ended soundly, or the simplest that ties with it. Another form lies within 3% of its energy."}, "in_the_perfect_crystal": [{"form": "in place of Si", "r²SCAN": {"site_without_the_guest": {"neighbours": "4 Co at a mean 2.30 Å and 6 Si at a mean 2.66 Å", "Voronoi_volume_A3": 13.5}, "guest_to_neighbours_A": {"Co": [2.23, 2.23, 2.24, 2.24], "Si": [2.69, 2.69, 2.69, 2.7, 2.7, 2.7]}, "guest_Voronoi_volume_A3": 13.3, "largest_move_of_the_host_A": 0.07, "guest_Bader_charge_e": -0.36}}], "at_the_boundary": [{"form": "in place of Si, 0.2 Å from the plane", "such_places_per_nm2": 4.72, "r²SCAN": {"site_without_the_guest": {"neighbours": "3 Co at a mean 2.24 Å and 4 Si at a mean 2.53 Å", "Voronoi_volume_A3": 14.2}, "guest_to_neighbours_A": {"Co": [2.16, 2.19, 2.19], "Si": [2.28, 2.59, 2.59, 2.65]}, "guest_Voronoi_volume_A3": 14.0, "largest_move_of_the_host_A": 0.12, "guest_Bader_charge_e": -0.66, "segregation_energy_eV": -0.34}}, {"form": "in place of Si, 2.0 Å from the plane", "such_places_per_nm2": 4.72, "r²SCAN": {"site_without_the_guest": {"neighbours": "3 Co at a mean 2.24 Å and 5 Si at a mean 2.55 Å", "Voronoi_volume_A3": 13.9}, "guest_to_neighbours_A": {"Co": [2.15, 2.21, 2.21], "Si": [2.27, 2.58, 2.59, 2.61, 2.78]}, "guest_Voronoi_volume_A3": 13.7, "largest_move_of_the_host_A": 0.12, "guest_Bader_charge_e": -0.79, "segregation_energy_eV": -0.29}}, {"form": "in place of Si, 1.1 Å from the plane (the tightest site)", "such_places_per_nm2": 4.72, "r²SCAN": {"site_without_the_guest": {"neighbours": "4 Co at a mean 2.22 Å and 5 Si at a mean 2.61 Å", "Voronoi_volume_A3": 12.9}, "guest_to_neighbours_A": {"Co": [2.11, 2.16, 2.16, 2.21], "Si": [2.55, 2.61, 2.62, 2.73, 2.73]}, "guest_Voronoi_volume_A3": 12.6, "largest_move_of_the_host_A": 0.08, "guest_Bader_charge_e": -0.39, "segregation_energy_eV": -0.28}}, {"form": "in place of Si, 2.8 Å from the plane", "such_places_per_nm2": 4.72, "r²SCAN": {"site_without_the_guest": {"neighbours": "4 Co at a mean 2.27 Å and 6 Si at a mean 2.69 Å", "Voronoi_volume_A3": 13.5}, "guest_to_neighbours_A": {"Co": [2.17, 2.22, 2.22, 2.22], "Si": [2.64, 2.64, 2.65, 2.67, 2.92, 2.92]}, "guest_Voronoi_volume_A3": 13.3, "largest_move_of_the_host_A": 0.14, "guest_Bader_charge_e": -0.32, "segregation_energy_eV": -0.14}}, {"form": "in place of Si, 1.9 Å from the plane", "such_places_per_nm2": 4.72, "r²SCAN": {"site_without_the_guest": {"neighbours": "4 Co at a mean 2.29 Å and 6 Si at a mean 2.60 Å", "Voronoi_volume_A3": 12.9}, "guest_to_neighbours_A": {"Co": [2.2, 2.22, 2.24, 2.24], "Si": [2.51, 2.65, 2.65, 2.66, 2.68, 2.69]}, "guest_Voronoi_volume_A3": 12.8, "largest_move_of_the_host_A": 0.08, "guest_Bader_charge_e": -0.39, "segregation_energy_eV": 0.05}}, {"form": "in place of Si, 0.8 Å from the plane (the roomiest site)", "such_places_per_nm2": 4.72, "r²SCAN": {"site_without_the_guest": {"neighbours": "4 Co at a mean 2.36 Å and 6 Si at a mean 2.69 Å", "Voronoi_volume_A3": 14.7}, "guest_to_neighbours_A": {"Co": [2.24, 2.24, 2.31, 2.4], "Si": [2.56, 2.69, 2.71, 2.73, 2.83, 2.84]}, "guest_Voronoi_volume_A3": 14.4, "largest_move_of_the_host_A": 0.09, "guest_Bader_charge_e": -0.37, "segregation_energy_eV": 0.13}}], "lowest_form": {"segregation_energy_eV": {"r²SCAN": -0.34, "PBEsol": -0.3, "RPBE": -0.34}, "agreement": "The methods agree on the sign. In r²SCAN, PBEsol and RPBE the boundary binds the guest. They span 0.04 eV, or 12% of the largest."}, "cohesion": {"method": "The cell is parted at the weakest cut that was found for the clean boundary (others may be as weak) by 13 Å of vacuum, with a dipole correction, and relaxed. The change in the work of separation is the guest's energy on the faces less that in its lowest form at the boundary (Rice and Wang's measure), so a positive one strengthens it and a negative one embrittles it. This is ideal brittle parting, with no plasticity, and it matters only as far as the guest gathers there. r²SCAN relaxed 3 of the potential's forms on the faces.", "lab_check": "Too few measurements could be compared to pass or fail our changes to cohesion in conducting compounds. r²SCAN had the right sign for 0 of 2 guests that mechanical tests find to strengthen NiAl's boundaries, or for 2 of 2 with the guest left where the cut finds it. No other compound was checked.", "with_the_guest_in_its_lowest_form_on_or_just_under_either_face": {"form": "in place of Si, in the outermost plane of a face that ends in Co and Si", "r²SCAN": {"site_without_the_guest": {"neighbours": "3 Co at a mean 2.28 Å and 3 Si at a mean 2.57 Å"}, "guest_to_neighbours_A": {"Co": [2.17, 2.25, 2.26], "Si": [2.55, 2.55, 2.72]}, "largest_move_of_the_host_A": 0.1, "guest_Bader_charge_e": -0.41, "change_in_work_function_eV": 0.01, "segregation_energy_eV": -0.83}, "change_in_work_of_separation_eV_per_guest": {"r²SCAN": -0.49, "PBEsol": -0.45, "RPBE": -0.48}, "at_this_coverage": {"r²SCAN": {"J_m2": -0.06, "percent_of_the_clean_work": -2.2}}, "agreement": "The methods agree on the sign. In r²SCAN, PBEsol and RPBE it lowers the work of separation of the boundary. They span 0.04 eV, or 8% of the largest."}, "with_the_guest_left_where_that_cut_finds_it": "the same form"}, "structure": {"about": "The lowest form at the boundary, relaxed in r²SCAN, in Å, from the guest outwards. The boundary is normal to z.", "cell": [[11.276, 0.0, 0.0], [0.0, 11.276, 0.0], [0.0, 0.0, 24.979]], "atoms": "P 0.00 0.00 0.00; Co 0.00 -1.85 -1.12; Co 1.82 1.18 -0.29; Co -1.82 1.18 -0.29; Si 0.00 -0.54 2.21; Si -1.90 -0.64 -1.64; Si 1.90 -0.64 -1.64; Si 0.00 2.59 -0.54; Co -1.91 0.67 2.46; Co 1.91 0.67 2.46; Si 0.01 -3.06 1.06; Si -1.88 2.64 1.34; Si 1.89 2.64 1.34; Si 0.00 1.92 2.99; Si 1.87 1.84 -2.45; Si -1.88 1.84 -2.45; Si 0.00 -1.25 -3.38; Si -1.88 -3.01 -0.83; Si 1.88 -3.01 -0.83; Si -3.76 0.05 0.02; Si 3.76 0.05 0.02; Co 0.01 3.79 1.59; Co 0.00 -2.47 3.30; Co 0.00 3.09 -2.83; Co 1.88 -0.02 -3.81; Co -1.88 -0.02 -3.81; Co -3.76 -1.86 -1.12; Co 3.76 -1.86 -1.12; Si 0.00 1.24 -4.24; Si -3.75 -0.61 2.28; Si 3.76 -0.61 2.28; Si -1.87 -1.23 3.83; Si 1.88 -1.23 3.83; Si 0.00 -3.75 -2.47; Si 3.73 2.54 -0.55; Si -3.73 2.54 -0.55; Co -1.87 -4.38 0.85; Co 1.89 -4.38 0.85; Si -3.75 -3.02 1.06; Si 3.76 -3.02 1.06; Si -1.87 -3.74 2.99; Si 1.88 -3.74 2.99; Si -3.77 1.94 2.99; Si 3.78 1.94 2.99; Si 3.76 -1.26 -3.37; Si -3.76 -1.26 -3.37; Si 1.88 1.26 4.71; Si -1.88 1.26 4.71; Si 0.00 4.98 -1.74; Si 0.01 -5.55 0.49; Co -3.76 3.80 1.59; Co 3.77 3.80 1.59; Co 0.00 -3.17 -4.63; Co 3.75 3.09 -2.83; Co -3.75 3.09 -2.83; Co -3.75 -2.50 3.36; Co 3.76 -2.50 3.36; Co 1.88 -5.04 -1.86; Co -1.88 -5.04 -1.86; Co 0.00 2.51 5.16; Si -1.87 5.03 2.12; Si 1.88 5.03 2.12; Co 5.64 1.24 -0.33; Si 1.88 -1.91 -5.13; Si 1.87 4.36 -3.31; Si -1.89 -1.91 -5.13; Si -1.88 4.36 -3.31; Si 3.76 1.24 -4.24; Si -3.76 1.24 -4.24; Si 3.76 -3.75 -2.47; Si -3.76 -3.75 -2.47; Si 0.00 4.41 3.86; Si 0.00 -1.89 5.59; Si -5.64 -0.63 -1.62; Co -5.64 0.64 2.39; Si -0.01 3.72 -5.08; Si 1.87 0.62 -6.01; Si -1.89 0.62 -6.01; Co 1.88 -0.63 6.03; Co -1.88 -0.63 6.03; Si 1.88 -4.42 -4.16; Si -1.88 -4.42 -4.16; Si -5.63 2.65 1.32; Si 0.00 -4.35 4.73; Si 5.64 1.85 -2.48; Si -5.64 -3.00 -0.83; Si 3.75 4.96 -1.72; Si -3.76 4.96 -1.72; Si 0.00 0.63 6.48; Si -3.76 -5.53 0.50; Si 3.78 -5.53 0.49; Co -0.01 1.87 -6.46; Co 3.76 -3.17 -4.63; Co -3.77 -3.17 -4.63; Co 5.64 -0.02 -3.82; Co 3.77 2.52 5.16; Co -3.77 2.52 5.16; Si -5.64 -1.24 3.83; Si -3.75 4.41 3.86; Si 3.76 4.41 3.86; Si 3.75 -1.89 5.61; Si -3.76 -1.89 5.61; Si 1.88 3.77 5.65; Si -1.88 3.77 5.65; Co -5.63 -4.35 0.86; Si -0.01 -2.51 -6.85; Si 3.75 3.72 -5.08; Co -1.87 -5.63 4.32; Co 1.88 -5.63 4.32; Si -3.76 3.72 -5.08; Si -5.63 -3.75 3.01; Si 5.64 1.25 4.69; Si -3.76 -4.37 4.76; Si 3.76 -4.37 4.76; Si 3.75 0.63 6.48; Si -3.76 0.63 6.48; Co 1.87 4.98 -5.50; Co -1.88 4.98 -5.50; Co 1.87 -1.25 -7.35; Co -1.89 -1.25 -7.34; Co 3.75 1.87 -6.46; Co -3.77 1.87 -6.46; Si 1.87 3.14 -6.87; Co 5.63 -5.05 -1.83; Si -1.89 3.14 -6.87; Si -0.01 -5.04 -5.96; Si -0.01 0.00 -7.82; Si 5.64 4.36 -3.30; Si -5.63 5.04 2.13; Si 5.63 -1.91 -5.13; Co 0.00 -3.74 6.97; Si -0.01 3.15 7.37; Si 1.87 -2.48 7.39; Si -1.89 -2.48 7.39; Si 3.75 -2.51 -6.84; Si -3.77 -2.51 -6.84; Si 5.63 0.62 -6.01; Co 5.63 -0.63 6.02; Si 5.63 -4.42 -4.15; Si 1.87 -5.00 6.52; Si -1.88 -5.00 6.52; Si 1.87 -0.01 8.25; Si -1.89 -0.01 8.25; Si 3.75 -5.04 -5.96; Si -3.77 -5.04 -5.96; Si 3.75 0.00 -7.82; Si -3.77 0.00 -7.82; Co -0.01 1.26 8.68; Co 3.75 -3.75 6.98; Co -3.76 -3.75 6.98; Si 5.64 3.77 5.66; Si 3.75 3.15 7.37; Si -3.77 3.15 7.37; Si -0.01 2.49 -8.65; Co -5.64 -5.63 4.33; Co 1.87 4.41 7.87; Co -1.89 4.41 7.87; Co -0.01 -4.39 -8.16; Co 5.63 4.98 -5.49; Co 5.63 -1.25 -7.35; Si 1.87 -3.16 -8.61; Si -1.89 -3.16 -8.61; Si 5.63 3.14 -6.87; Co 3.75 1.26 8.68; Co -3.77 1.26 8.68; Si 5.63 -2.48 7.39; Si 1.87 2.49 9.13; Si -1.89 2.49 9.13; Si -0.01 -3.14 9.17; Si 1.87 -0.67 -9.51; Si -1.89 -0.67 -9.51; Si 1.87 5.62 -7.72; Si -1.89 5.62 -7.72; Si 3.75 2.49 -8.65; Si -3.77 2.49 -8.65; Si 5.63 -5.00 6.52; Si 5.63 -0.01 8.25; Co 3.75 -4.40 -8.16; Co 1.87 -1.88 9.64; Co -1.89 -1.88 9.64; Co -3.77 -4.40 -8.16; Si -0.01 -0.63 10.00; Co 1.87 3.76 -9.12; Co -1.89 3.76 -9.12; Si -0.01 -5.62 8.33; Co -0.01 0.62 -10.12; Si 3.75 -3.14 9.17; Si -3.77 -3.14 9.17; Si 1.87 1.89 -10.24; Si -1.89 1.89 -10.24; Co 5.63 4.41 7.87; Si 3.75 -0.63 10.00; Si -3.77 -0.63 10.00; Si -0.01 5.00 -9.48; Si 3.75 -5.62 8.34; Si -3.77 -5.62 8.34; Si 5.63 -3.16 -8.62; Co 3.75 0.62 -10.12; Co -3.77 0.62 -10.12; Si 5.63 2.49 9.13; Si -0.01 -3.79 -10.35; Si -0.01 1.84 10.87; Si 5.63 -0.67 -9.51; Si 5.63 5.62 -7.72; Si -0.01 -1.41 -11.16; Co 5.63 -1.88 9.64; Co 1.87 -2.56 -10.88; Co -1.89 -2.56 -10.88; Co 5.63 3.76 -9.12; Si 1.87 4.97 10.03; Si 3.75 5.00 -9.48; Si -1.89 4.97 10.03; Si -3.77 5.00 -9.48; Si 1.87 -3.75 10.76; Si -1.89 -3.75 10.76; Si 3.75 -3.79 -10.35; Si 3.75 1.84 10.87; Si -3.77 -3.79 -10.35; Si -3.77 1.84 10.87; Co -0.01 -5.01 10.64; Si 5.63 1.89 -10.24; Si 3.75 -1.41 -11.16; Si -3.77 -1.41 -11.16; Co 1.87 3.08 11.40; Co -1.89 3.08 11.40; Co -0.01 -0.03 12.15; Si 1.87 -1.36 11.93; Si -1.89 -1.36 11.93; Si 1.87 4.28 -11.41; Si -1.89 4.28 -11.41; Co 3.75 -5.01 10.65; Co -3.77 -5.01 10.65; Si -0.01 4.23 11.68; Co 5.63 -2.56 -10.88; Si 5.63 4.97 10.04; Si 1.87 1.15 -12.47; Si -1.89 1.15 -12.47; Si 5.63 -3.75 10.76; Co 3.75 -0.03 12.15; Co -3.77 -0.03 12.15; Co -0.01 5.61 -11.63; Si 1.87 -4.49 -11.99; Si -1.89 -4.49 -11.99; Si 3.75 4.23 11.68; Si -3.77 4.23 11.68; Co 5.63 3.08 11.40; Si 5.63 -1.36 11.93; Si 5.63 4.28 -11.41; Co 3.75 5.61 -11.63; Co -3.77 5.61 -11.63; Si 5.63 1.15 -12.47; Si 5.63 -4.49 -11.99"}, "run_times": ["relaxations with the learned potential PET-MAD, which propose the guest's sites, 3 runs (96 to 252 atoms): 45 to 561 s each on 16 vCPUs (AMD EPYC).", "r²SCAN relaxation, 2 runs (96 atoms): 68 to 70 s each on 8 vCPUs (AMD EPYC).", "r²SCAN single point, with a search for lower electronic states, in the DFT code, 2 runs (96 atoms): 477 to 519 s each on 8 vCPUs (AMD EPYC).", "PBEsol stresses of the perfect crystal, for its lattice, in the DFT code (3 atoms): 6 s on 16 vCPUs (AMD EPYC).", "PBEsol single point, with a search for lower electronic states, in the DFT code, 2 runs (96 atoms): 176 to 190 s each on 8 vCPUs (AMD EPYC).", "RPBE stresses of the perfect crystal, for its lattice, in the DFT code (3 atoms): 6 s on 16 vCPUs (AMD EPYC).", "RPBE single point, with a search for lower electronic states, in the DFT code, 2 runs (96 atoms): 163 to 179 s each on 8 vCPUs (AMD EPYC).", "r²SCAN relaxation (252 atoms): 13 s on one H200.", "r²SCAN relaxation, 8 runs (252 atoms): 200 to 545 s each on 16 vCPUs (AMD EPYC, Intel Xeon).", "r²SCAN relaxation, 5 runs (252 atoms): 17 to 23 s each on one H100.", "r²SCAN single point, with a search for lower electronic states, in the DFT code, 2 runs (252 atoms): 66 to 96 s each on one H200.", "r²SCAN single point, with a search for lower electronic states, in the DFT code, 8 runs (252 atoms): 64 to 110 s each on one H100.", "PBEsol single point, with a search for lower electronic states, in the DFT code, 2 runs (252 atoms): 32 to 44 s each on one H100.", "PBEsol single point, with a search for lower electronic states, in the DFT code, 2 runs (252 atoms): 31 to 41 s each on one H200.", "RPBE single point, with a search for lower electronic states, in the DFT code, 2 runs (252 atoms): 33 to 60 s each on one H100.", "RPBE single point, with a search for lower electronic states, in the DFT code, 2 runs (252 atoms): 40 to 48 s each on one H200."]}